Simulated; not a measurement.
{"formula": "Ag2SnF8", "space_group": "C2/m", "property": "phonon spectrum", "method": {"name": "harmonic phonons by finite displacements in r²SCAN", "program": "Our DFT code for the forces and phonopy 4.13 for the interpolation, with our own scripts for the force constants and sums", "known_error": "In our tests of r²SCAN, 11 of 136 crystals with a measured structure had an imaginary mode, and in 7 crystals whose lowest mode was at 20i to 73i cm⁻¹, VASP's lay within 9 cm⁻¹ of it."}, "notes": ["The force constants are from frozen waves at 6 distinct wavevectors, on a superlattice that is at least 9 Å across.", "The LO–TO splitting is from Born charges and ε∞ found by perturbation theory in our DFT code with PBEsol+U, on the crystal as relaxed in PBEsol+U, with a U of 5 eV on Ag, so the longitudinal modes and the highest frequency are less sure than the rest.", "The optical frequencies at Γ are without the shift of the longitudinal modes.", "The zone's boundary is listed only where a wave doubles the cell.", "The dispersion's lines are in the reciprocal axes of the conventional cell, and run from Γ up to the wave that doubles the primitive cell. A point with * is interpolated, which is least sure for the lowest branches, and can make a real mode imaginary. At ζ = 0 the longitudinal modes have their shift for that direction. On a superlattice under 10 Å across, a low mode with * can be off by half or more, as one was in our test of HfVGe.", "A negative frequency is an imaginary one.", "Wavevectors q are in the reciprocal axes of the conventional cell.", "The values leave out spin–orbit coupling.", "The remaining notes are on the crystal's structure and ground state.", "r²SCAN can choose the wrong magnetic order, or give one to a crystal that really has none."], "caution": "Some of these results are doubtful; see the notes after them.", "structure": {"cell": {"a": 9.144, "b": 7.233, "c": 4.759, "beta": 101.72}, "sites": [["Ag", "4i", 0.359, 0, 0.7135], ["Sn", "2a", 0, 0, 0], ["F", "4i", 0.1289, 0, 0.7099], ["F", "4i", 0.4163, 0, 0.2379], ["F", "8j", 0.1312, 0.1904, 0.2151]], "relaxed_in": "r²SCAN", "starting_structure": "a calculated one from the Alexandria database"}, "values": {"has_imaginary_modes": true, "most_imaginary_frequency_cm-1": -26, "most_imaginary_at": "q = (0, 0, 1/2)", "highest_frequency_cm-1": 600, "optical_frequencies_at_gamma_cm-1": [53, 54, 92, 101, 107, 108, 127, 147, 159, 169, 173, 193, 200, 218, 223, 228, 241, 257, 261, 282, 298, 331, 434, 437, 449, 463, 528, 533, 536, 583], "highest_longitudinal_frequency_at_gamma_cm-1": 600, "frequencies_at_zone_boundary_cm-1": {"q = (0, 0, 1/2)": [-26, 33, 37, 69, 74, 84, 95, 102, 119, 131, 138, 161, 172, 179, 187, 202, 211, 212, 229, 240, 242, 257, 275, 295, 353, 433, 444, 454, 457, 524, 539, 555, 578], "q = (1, 0, 0)": [24, 41, 44, 58, 73, 100, 108, 116, 117, 133, 138, 140, 158, 167, 196, 206, 209, 225, 234, 244, 267, 272, 284, 300, 330, 430, 437, 454, 503, 527, 542, 553, 577], "q = (1/2, 1/2, 0)": [31, 34, 69, 79, 88, 92, 94, 111, 120, 125, 142, 145, 159, 163, 177, 201, 214, 216, 222, 236, 275, 280, 292, 306, 330, 394, 439, 468, 478, 520, 541, 585, 587], "q = (1/2, 1/2, 1/2)": [46, 52, 66, 73, 77, 85, 90, 105, 112, 123, 136, 136, 151, 159, 161, 171, 203, 218, 232, 239, 258, 264, 280, 300, 348, 419, 443, 458, 484, 517, 540, 545, 584], "q = (1, 0, 1/2)": [47, 57, 69, 79, 81, 92, 99, 104, 116, 122, 138, 143, 166, 166, 169, 200, 206, 221, 229, 235, 240, 256, 280, 303, 350, 437, 444, 463, 482, 522, 534, 542, 574]}, "dispersion_cm-1": {"(ζ, 0, 0)": {"ζ = 0": [0, 0, 0, 53, 54, 92, 101, 107, 108, 129, 147, 159, 169, 173, 193, 202, 218, 228, 229, 241, 261, 262, 282, 316, 331, 437, 440, 449, 463, 533, 533, 583, 591], "ζ = 1/2*": [20, 32, 49, 65, 75, 91, 103, 114, 118, 128, 133, 146, 158, 167, 195, 206, 211, 228, 236, 240, 263, 274, 282, 309, 331, 432, 439, 457, 468, 535, 539, 573, 582], "ζ = 1": [24, 41, 44, 58, 73, 100, 108, 116, 117, 133, 138, 140, 158, 167, 196, 206, 209, 225, 234, 244, 267, 272, 284, 300, 330, 430, 437, 454, 503, 527, 542, 553, 577]}, "(0, ζ, 0)": {"ζ = 0": [0, 0, 0, 53, 54, 92, 102, 107, 108, 127, 147, 162, 169, 193, 195, 200, 218, 223, 228, 257, 261, 269, 282, 298, 331, 434, 437, 449, 463, 528, 536, 583, 600], "ζ = 1/2*": [19, 31, 41, 86, 86, 92, 98, 110, 114, 126, 147, 155, 160, 165, 179, 203, 209, 215, 224, 241, 279, 282, 283, 300, 331, 396, 437, 470, 472, 533, 551, 569, 587], "ζ = 1": [24, 41, 44, 58, 73, 100, 108, 116, 117, 133, 138, 140, 158, 167, 196, 206, 209, 225, 234, 244, 267, 272, 284, 300, 330, 430, 437, 454, 503, 527, 542, 553, 577]}, "(0, 0, ζ)": {"ζ = 0": [0, 0, 0, 54, 60, 92, 101, 107, 108, 129, 147, 159, 169, 173, 193, 218, 221, 228, 241, 252, 257, 261, 282, 319, 331, 436, 437, 449, 463, 530, 533, 558, 583], "ζ = 1/4*": [14, 18, 49, 60, 75, 78, 89, 97, 114, 134, 140, 159, 173, 176, 202, 213, 215, 221, 233, 243, 243, 264, 275, 304, 345, 435, 440, 452, 459, 528, 536, 556, 581], "ζ = 1/2": [-26, 33, 37, 69, 74, 84, 95, 102, 119, 131, 138, 161, 172, 179, 187, 202, 211, 212, 229, 240, 242, 257, 275, 295, 353, 433, 444, 454, 457, 524, 539, 555, 578]}}, "density_of_states": {"bin_width_cm-1": 40, "percent_of_modes": [3, 11, 13, 11, 9, 12, 9, 5, 3, 0, 5, 7, 1, 8, 4], "percent_imaginary": 0.1}, "mean_frequency_cm-1": null, "zero_point_energy_meV_per_atom": null, "vibrational_entropy_J_per_K_mol_atoms": null, "isochoric_heat_capacity_J_per_K_mol_atoms": null}, "ground_state": {"method": "r²SCAN", "program": "our DFT code", "energy_above_hull_meV_per_atom": 33, "magnetic_order": "antiferromagnetic"}, "notes_on_the_results": {"notes": ["There are imaginary modes at 1 of the 6 wavevectors that were calculated. The lowest calculated mode is 26i cm⁻¹ at q = (0, 0, 1/2). It has 100% of its kinetic energy on F. F moves furthest. So the crystal would distort at 0 K, unless zero-point motion prevents it. Heat can make such a structure stable, which harmonic phonons can't show.", "The sums over the modes don't count as values, since they need every mode to be real. With every imaginary mode taken as a real one of the same size, the sums over the zone give a mean frequency of 247 cm⁻¹, a zero-point energy of 46.0 meV per atom, and at 298 K an entropy of 28.9 and a heat capacity of 21.5 J/(K·mol of atoms). The lowest gap in the spectrum runs from 354 to 394 cm⁻¹.", "The forces are those of its calculated antiferromagnetic order at 0 K.", "The remaining notes are on the crystal's structure and ground state.", "In rougher runs, whose k-points may differ, another magnetic order lies only 1.1 meV per Ag above the one that is given, and has a gap in r²SCAN that is about 0.3 eV narrower.", "Without a U, the gap in r²SCAN of a compound with moments on an open d shell can be several times too narrow."]}, "run_times": {"this_property": ["Our DFT code, r²SCAN single point, 92 runs (spin-polarised): from 23 s (22 atoms, 192 k-points) to 2.2 min (44 atoms, 96 k-points) on 16 vCPUs (AMD EPYC), summing to 1.8 h.", "Our DFT code, PBEsol+U single point, 4 runs (22 atoms, spin-polarised): from 8 s (18 k-points, light settings) to 14 s (36 k-points) on 4 vCPUs (AMD EPYC), summing to 39 s.", "Our DFT code, PBEsol+U single point (22 atoms, 5×5×5 k-mesh, spin-polarised): 14 s on 16 vCPUs (AMD EPYC).", "Our DFT code, PBEsol+U search for the lowest filling of the orbitals, 2 runs (22 atoms, spin-polarised, light settings): 7 s (2×2×2 k-mesh) and 10 s (12 k-points) on 4 vCPUs (AMD EPYC).", "Our DFT code, PBEsol+U relaxation, 2 runs (22 atoms, 36 k-points, spin-polarised): 9 s (2 steps) and 17 s (10 steps) on 16 vCPUs (AMD EPYC).", "Our DFT code, PBEsol+U single point with band energies, 3 runs (22 atoms, 5×5×5 k-mesh, spin-polarised): from 15 s (bands at 26 k-points) to 26 s (bands at 77 k-points) on 16 vCPUs (AMD EPYC), summing to 60 s.", "Our DFT code, PBEsol+U DFPT permittivity and Born charges with their ground state (22 atoms, 45 k-points, further k-points of its own for the field's response, spin-polarised): 42 s on 16 vCPUs (AMD EPYC).", "phonopy, phonon spectrum and thermal properties from given force constants (11 atoms): 5 s on 4 vCPUs (AMD EPYC).", "phonopy, phonon density of states from given force constants (11 atoms): 3 s on 4 vCPUs (AMD EPYC).", "phonopy, phonon dispersion from given force constants (11 atoms): 2 s on 4 vCPUs (AMD EPYC).", "Together these used 29 vCPU-hours."]}}